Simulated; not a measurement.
{"formula": "PdCrBr6", "space_group": "C2/m", "property": "magnetic ground state among collinear orders", "method": {"name": "r²SCAN+U+rVV10 (U = 1 eV on Cr)", "program": "dft", "known_error": "On oxides and halides with a U in our tests, it told rightly whether a magnet has a net moment or is an antiferromagnet in 158 of 184, missed measured ordered moments by 0.3 μB on average, and gave an order to 10 of 11 that really have none. Its competing phases and elements may have used any of our builds. Put on one zero, their energies agreed within 0.13 meV per atom in nine of ten, but about one magnetic run in fifty ended in another state."}, "notes": ["The moments are spins alone, and a site's is that within a sphere whose radius is about 0.4 of its atom's shortest bond.", "A label such as Br1 counts that element's sites, in the structure's order.", "In our tests on five chlorides and bromides, the gap in r²SCAN with a U was up to 1.5 eV too narrow."], "caution": "Some of these results are doubtful; see the notes after them.", "structure": {"cell": {"a": 6.828, "b": 11.085, "c": 6.497, "beta": 116.11}, "sites": [["Pd", "2a", 0, 0, 0], ["Cr", "2d", 0, 0.5, 0.5], ["Br", "4i", 0.3259, 0, 0.7669], ["Br", "8j", 0.2286, 0.1564, 0.2615]], "relaxed_in": "r²SCAN+U+rVV10 (U = 1 eV on Cr)", "starting_structure": "a calculated one from the Alexandria database"}, "values": {"magnetic_order": "antiferromagnetic", "kind_of_order_is_decided_in_this_method": true, "net_moment_μB_per_formula_unit": 0.0, "site_moments_μB": {"Cr": [2.9, -2.9], "Br1": [0.33, -0.33], "Br2": [0.04, -0.04]}, "list_of_orders": [{"order": "the ground state's order (spins opposed in 1/3 of the Cr–Cr pairs at 6.51 Å and all at 6.83 Å)", "energy_meV_per_magnetic_atom": -6.1}, {"order": "spins opposed in 1/6 of the Cr–Cr pairs at 6.51 Å and half at 6.83 Å", "energy_meV_per_magnetic_atom": -3.2}, {"order": "spins opposed in half of the Cr–Cr pairs at 6.51 Å and half at 6.83 Å", "energy_meV_per_magnetic_atom": -2.1}, {"order": "parallel spins (a net 2.0 μB per formula unit)", "energy_meV_per_magnetic_atom": 0}, {"order": "spins opposed in all of the Cr–Cr pairs at 6.51 Å and none at 6.83 Å", "energy_meV_per_magnetic_atom": 49}]}, "ground_state": {"method": "r²SCAN+U+rVV10", "program": "dft", "energy_above_hull_meV_per_atom": 104}, "notes_on_the_results": {"notes": ["By their coarse meshes of k-points, the list's energies can be several meV off.", "Spins are opposed in 1/3 of the Cr–Cr pairs at 6.51 Å and in all at 6.83 Å. The spins form alternating (110) layers, 5.4 Å apart.", "This is the lowest state found from 33 collinear starts. The list's distances and energies, per Cr, are from rougher runs with fewer k-points, on one structure close to the final one. With the two compared states relaxed and with the full k-points, this state lies 5.7 meV per Cr below parallel spins. In the list, each spin on Br was started as it lies to its nearest metal spin in this state, unless it has other directions. The list leaves out further states, from +2.1 up.", "The electrons with a U may settle in several states, and this is the lowest that a search found in this cell."]}}